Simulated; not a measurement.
{"material": "amorphous Si₀.₇Sr₀.₃O₁.₇ on InAs", "family": "amorphous insulators on silicon, germanium and other cubic channels", "design": {"channel": "InAs", "host": "Si", "guest": "Sr", "share": 0.3, "nitrogen": 0}, "what": "one cell of amorphous Si₀.₇Sr₀.₃O₁.₇", "formula": "Sr12O68Si28", "method": "Quenched from the melt with the learned potential PET-MAD, which also gave the vibrations, and relaxed with its cell in r²SCAN (our DFT code). The gap with vibrations is from one snapshot, so its difference from the gap at rest is noisy. A gap is at Γ. It passes over one filled level for every 20 anions, and up to as many empty ones that are spread over fewer than ten atoms. The optical permittivity is from r²SCAN in VASP.", "check_against_measurements": {"summary": "This method failed its check, against internal photoemission from one group on 12 channels and photoemission from seven groups on silicon. Between channels, a change in the insulator's conduction edge over the channel's valence edge was 0.68 eV off (root mean square), where 0.5 was allowed and predicting no change gives 0.70. A change of insulator was 0.69 eV off for electrons, against 0.64, and 0.87 for holes, against 0.92. Without silica, both were about twice as far off as predicting no change. Against internal photoemission, the conduction edges of insulators other than silica lay 0.5 eV too low on silicon, on average, and 0.5 eV too high on germanium. Barriers for holes were 0.7 eV too high on average, and Al₂O₃'s and HfO₂'s on silicon 0.9 to 2.3 eV too high. Nine of the alloy channels weren't compared, SiGe among them. The channel's gap, which the barrier for electrons subtracts, is unchecked, as are the density, the permittivity and the bonds.", "properties": {}}, "caveats": ["By our own rule, a cell is partly crystallised if its cations' strongest Bragg peak is over half a perfect crystal's. Glassy ones have 0.15 to 0.4 of it, and some lie between.", "The hybrid's gaps of these glasses can miss those of real films by about 2 eV either way. Silica's is 9.9 eV against a measured 8.9 (Afanas'ev and Stesmans, 2000)."], "quench_ps": 13.8, "partly_crystallised": false, "density_g_cm3": 2.94, "optical_permittivity_zz": 2.405, "gap_ev": {"r2scan": 4.885, "hse06": 5.912, "dielectric_dependent_pbe0": 8.281, "dielectric_dependent_pbe0_with_vibrations": 8.023}, "cations": {"Si": {"anions_around": 4.036, "median_bond_angstrom": 1.644}, "Sr": {"anions_around": 6.417, "median_bond_angstrom": 2.59}}, "largest_force_left_ev_angstrom": 0.044, "structure_from_learned_potential": {"lattice_angstrom": [[11.899, 0.0, 0.0], [0.0, 11.899, 0.0], [0.0, 0.0, 11.899]], "sites_fractional": [["O", 0.8042, 0.3731, 0.0016], ["O", 0.1668, 0.1453, 0.4761], ["Si", 0.8114, 0.9496, 0.0561], ["O", 0.4728, 0.9587, 0.998], ["O", 0.5689, 0.4064, 0.6366], ["O", 0.1652, 0.6684, 0.0841], ["O", 0.6159, 0.0163, 0.8316], ["O", 0.5922, 0.6562, 0.3502], ["O", 0.9253, 0.3784, 0.1778], ["Si", 0.1145, 0.795, 0.4655], ["O", 0.6736, 0.9343, 0.0402], ["Si", 0.8508, 0.3925, 0.8718], ["O", 0.7386, 0.2443, 0.6089], ["Sr", 0.8892, 0.6812, 0.907], ["O", 0.203, 0.3265, 0.9236], ["Sr", 0.0418, 0.0582, 0.6392], ["O", 0.8708, 0.5773, 0.0872], ["Sr", 0.3789, 0.3968, 0.7231], ["Sr", 0.6415, 0.3817, 0.3685], ["O", 0.9609, 0.5889, 0.5581], ["O", 0.1095, 0.5293, 0.9262], ["O", 0.0379, 0.7131, 0.7407], ["Sr", 0.6695, 0.5792, 0.682], ["Si", 0.2855, 0.1556, 0.5507], ["Si", 0.9148, 0.0326, 0.8373], ["Si", 0.5417, 0.0732, 0.732], ["O", 0.4436, 0.8277, 0.3467], ["O", 0.3899, 0.0937, 0.4869], ["Sr", 0.7978, 0.0592, 0.3531], ["O", 0.2815, 0.258, 0.2884], ["Si", 0.1537, 0.2261, 0.2597], ["Si", 0.5287, 0.0975, 0.4888], ["Sr", 0.2737, 0.91, 0.258], ["Si", 0.9486, 0.7081, 0.6319], ["Si", 0.5935, 0.0217, 0.9674], ["O", 0.8134, 0.509, 0.8224], ["O", 0.0592, 0.2964, 0.3294], ["O", 0.8268, 0.716, 0.6826], ["O", 0.7541, 0.4926, 0.5126], ["Si", 0.5138, 0.7476, 0.4279], ["O", 0.6364, 0.7941, 0.4827], ["O", 0.3599, 0.8729, 0.6451], ["Si", 0.8436, 0.2202, 0.6922], ["Si", 0.3328, 0.7454, 0.6079], ["O", 0.7413, 0.8327, 0.2868], ["O", 0.0034, 0.8062, 0.5487], ["O", 0.3904, 0.0778, 0.2128], ["Si", 0.2997, 0.9677, 0.7275], ["Si", 0.4004, 0.6477, 0.8371], ["O", 0.0923, 0.739, 0.3492], ["Si", 0.9288, 0.3474, 0.3117], ["O", 0.244, 0.0767, 0.6564], ["O", 0.5547, 0.2332, 0.5066], ["Si", 0.2374, 0.3259, 0.0556], ["O", 0.1266, 0.0907, 0.2746], ["O", 0.5954, 0.0544, 0.383], ["O", 0.2176, 0.7358, 0.536], ["O", 0.8489, 0.0835, 0.7247], ["Sr", 0.9457, 0.1891, 0.0413], ["Si", 0.1645, 0.8024, 0.0479], ["O", 0.9581, 0.9066, 0.7985], ["O", 0.2919, 0.9341, 0.8629], ["O", 0.3566, 0.2667, 0.0823], ["O", 0.0187, 0.1108, 0.8637], ["O", 0.1114, 0.8015, 0.9214], ["O", 0.9384, 0.4636, 0.3867], ["Si", 0.3798, 0.8765, 0.9454], ["Si", 0.8636, 0.5499, 0.4662], ["O", 0.8044, 0.2812, 0.8091], ["O", 0.9863, 0.3649, 0.8812], ["O", 0.1585, 0.9293, 0.4361], ["O", 0.4967, 0.5607, 0.8086], ["O", 0.2395, 0.458, 0.0926], ["Si", 0.0978, 0.049, 0.4037], ["O", 0.3252, 0.6667, 0.721], ["Si", 0.1123, 0.4106, 0.8554], ["Si", 0.2102, 0.5646, 0.0105], ["O", 0.2934, 0.2852, 0.5795], ["Si", 0.8241, 0.456, 0.1168], ["O", 0.3187, 0.5924, 0.9342], ["Si", 0.3931, 0.2116, 0.213], ["O", 0.8443, 0.0339, 0.1566], ["O", 0.9602, 0.2541, 0.6366], ["O", 0.5045, 0.2802, 0.242], ["O", 0.4386, 0.6967, 0.5319], ["Si", 0.7076, 0.7376, 0.375], ["O", 0.4141, 0.0475, 0.7551], ["O", 0.8327, 0.0307, 0.9434], ["Sr", 0.9406, 0.7433, 0.2149], ["O", 0.8291, 0.2671, 0.3457], ["O", 0.598, 0.1425, 0.0203], ["O", 0.9724, 0.0464, 0.4424], ["O", 0.8695, 0.8308, 0.0431], ["Sr", 0.5835, 0.3291, 0.0591], ["O", 0.4403, 0.7692, 0.8862], ["O", 0.1384, 0.2548, 0.1244], ["Si", 0.077, 0.8342, 0.794], ["O", 0.1043, 0.8728, 0.1406], ["O", 0.8234, 0.6623, 0.3932], ["Si", 0.6078, 0.2804, 0.6256], ["O", 0.1597, 0.4236, 0.7329], ["O", 0.7083, 0.4395, 0.1831], ["O", 0.1616, 0.9027, 0.7166], ["Sr", 0.0939, 0.3769, 0.5518], ["O", 0.5539, 0.2121, 0.7338], ["O", 0.5763, 0.0374, 0.6047], ["Sr", 0.5583, 0.9471, 0.2206], ["O", 0.3007, 0.8351, 0.0506]]}, "structure_after_r2scan": {"lattice_angstrom": [[11.813, 0.245, 0.055], [0.245, 11.537, 0.179], [0.055, 0.179, 12.135]], "sites_fractional": [["O", 0.8043, 0.3748, 0.0043], ["O", 0.1714, 0.1497, 0.4799], ["Si", 0.8087, 0.9577, 0.0581], ["O", 0.4704, 0.9564, 0.9893], ["O", 0.5539, 0.418, 0.6296], ["O", 0.1519, 0.6716, 0.0859], ["O", 0.6208, 0.0171, 0.8306], ["O", 0.6035, 0.6499, 0.3522], ["O", 0.9215, 0.3792, 0.1813], ["Si", 0.1265, 0.7902, 0.4683], ["O", 0.6705, 0.9463, 0.0437], ["Si", 0.8457, 0.3989, 0.8754], ["O", 0.7328, 0.2552, 0.6126], ["Sr", 0.8839, 0.6909, 0.9089], ["O", 0.2001, 0.3246, 0.9261], ["Sr", 0.0423, 0.0664, 0.6424], ["O", 0.8694, 0.5822, 0.085], ["Sr", 0.3738, 0.3905, 0.7309], ["Sr", 0.6356, 0.3931, 0.3615], ["O", 0.9642, 0.5782, 0.5618], ["O", 0.0982, 0.5333, 0.9267], ["O", 0.0359, 0.7064, 0.7392], ["Sr", 0.6662, 0.5818, 0.6823], ["Si", 0.2898, 0.1573, 0.553], ["Si", 0.9136, 0.0353, 0.8383], ["Si", 0.5458, 0.0691, 0.7274], ["O", 0.4413, 0.82, 0.3458], ["O", 0.397, 0.0927, 0.4926], ["Sr", 0.8044, 0.057, 0.3519], ["O", 0.2824, 0.2623, 0.2842], ["Si", 0.1572, 0.2226, 0.2592], ["Si", 0.5362, 0.0985, 0.4892], ["Sr", 0.2666, 0.8976, 0.2537], ["Si", 0.9507, 0.7035, 0.6296], ["Si", 0.5866, 0.0288, 0.962], ["O", 0.8065, 0.5226, 0.8291], ["O", 0.0579, 0.2905, 0.3269], ["O", 0.8248, 0.7199, 0.6701], ["O", 0.7527, 0.4957, 0.5163], ["Si", 0.5175, 0.7407, 0.4273], ["O", 0.6356, 0.795, 0.4774], ["O", 0.362, 0.8596, 0.6456], ["Si", 0.8379, 0.2322, 0.6949], ["Si", 0.3414, 0.7294, 0.6104], ["O", 0.7442, 0.8361, 0.2851], ["O", 0.0103, 0.7979, 0.5441], ["O", 0.3905, 0.0743, 0.2142], ["Si", 0.3022, 0.9597, 0.7249], ["Si", 0.4037, 0.6336, 0.8477], ["O", 0.1119, 0.7469, 0.3476], ["Si", 0.9269, 0.3462, 0.3132], ["O", 0.247, 0.0772, 0.6587], ["O", 0.5564, 0.239, 0.5013], ["Si", 0.2341, 0.3216, 0.0553], ["O", 0.1379, 0.0836, 0.2836], ["O", 0.6007, 0.0531, 0.384], ["O", 0.2254, 0.7184, 0.5414], ["O", 0.8471, 0.0913, 0.7284], ["Sr", 0.9536, 0.1871, 0.0391], ["Si", 0.16, 0.8084, 0.0404], ["O", 0.9538, 0.9041, 0.7979], ["O", 0.288, 0.9322, 0.859], ["O", 0.3581, 0.266, 0.0808], ["O", 0.0212, 0.1072, 0.8609], ["O", 0.1112, 0.7971, 0.9159], ["O", 0.9394, 0.4614, 0.389], ["Si", 0.3793, 0.8728, 0.9414], ["Si", 0.8653, 0.5472, 0.4713], ["O", 0.7961, 0.2934, 0.8089], ["O", 0.9823, 0.3644, 0.8805], ["O", 0.1726, 0.9263, 0.4489], ["O", 0.4993, 0.5338, 0.8415], ["O", 0.2261, 0.4556, 0.0935], ["Si", 0.1074, 0.0493, 0.4129], ["O", 0.344, 0.6451, 0.7225], ["Si", 0.1074, 0.4128, 0.8567], ["Si", 0.1967, 0.566, 0.011], ["O", 0.2951, 0.29, 0.5806], ["Si", 0.8203, 0.4595, 0.1157], ["O", 0.3061, 0.5952, 0.9367], ["Si", 0.3958, 0.2121, 0.2102], ["O", 0.8414, 0.0424, 0.1547], ["O", 0.9551, 0.2663, 0.6401], ["O", 0.5061, 0.2809, 0.2359], ["O", 0.4487, 0.6838, 0.5326], ["Si", 0.7126, 0.7389, 0.3746], ["O", 0.4218, 0.0295, 0.7489], ["O", 0.8327, 0.038, 0.9445], ["Sr", 0.9509, 0.7395, 0.2128], ["O", 0.8246, 0.2699, 0.3493], ["O", 0.5793, 0.1566, 0.0021], ["O", 0.9795, 0.0485, 0.4473], ["O", 0.8695, 0.8338, 0.0487], ["Sr", 0.5749, 0.3474, 0.0521], ["O", 0.4428, 0.7604, 0.885], ["O", 0.1395, 0.2457, 0.1251], ["Si", 0.0756, 0.8286, 0.7899], ["O", 0.0994, 0.8871, 0.1273], ["O", 0.8333, 0.6663, 0.397], ["Si", 0.5986, 0.2882, 0.6195], ["O", 0.1561, 0.4268, 0.7364], ["O", 0.7015, 0.4492, 0.1779], ["O", 0.162, 0.8962, 0.7132], ["Sr", 0.0958, 0.3836, 0.555], ["O", 0.5406, 0.2136, 0.7229], ["O", 0.5887, 0.0367, 0.6036], ["Sr", 0.559, 0.9491, 0.224], ["O", 0.2985, 0.83, 0.0447]]}, "run_times": ["r²SCAN and HSE06 on the channel's crystal in our DFT code (8 atoms): 52 s on 16 vCPUs (AMD EPYC).", "melt, quench and vibrations of the glass with PET-MAD, 6 runs (108 atoms): 1,005 to 2,732 s each on 4 vCPUs (AMD EPYC, Intel Xeon).", "r²SCAN relaxation of the glass in our DFT code, 6 runs (108 atoms): 101 to 425 s each on 16 vCPUs (AMD EPYC, Intel Xeon).", "levels of the glass in our DFT code, once with HSE06 and twice with dielectric-dependent PBE0, 6 runs (108 atoms): 180 to 678 s each on 16 vCPUs (AMD EPYC, Intel Xeon).", "melt and quench of the insulator on the channel with PET-MAD, 10 runs (262 atoms): 1,154 to 1,690 s each on 16 vCPUs (AMD EPYC).", "r²SCAN relaxation of the stack in our DFT code, 10 runs (262 atoms): 477 to 724 s each on 16 vCPUs (Intel Xeon)."]}